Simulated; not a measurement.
{"formula": "HfZr2Au6", "space_group": "C2/m", "property": "orbital make-up of the electronic states", "method": {"name": "r²SCAN, with Löwdin's projections of the states", "program": "our DFT code", "known_error": "In our tests on 61 crystals, our DFT code and VASP agreed within 0.05 eV on a centre and 1 point on a share nine times in ten, but another choice of orbitals often changes a share by 10 to 60% of itself, and typically moves a centre by 0.1 eV, or by 0.3 for an early metal's d and 0.7 for a metal's p."}, "notes": ["Our DFT code projects the states on free atoms' orbitals, made orthogonal by Löwdin's method, and our own script averages over energy, so counts and shares are approximate.", "A shell's centre is the mean energy of the middle 80% of its filled states, over all its element's atoms, and its marks are the means around their 10% and 90% points. Its count includes its share of the bonds, so a formally empty shell has one too.", "Energies are from the Fermi level, and states are counted down to −12 eV, or −17 for Hf 5d and Zr 4d. A shell may have gaps between its marks, so its centre is a mean and needn't be a level. Weight in a distant band can pull a mark far out, and the centre too.", "Densities of states are of both spins, and are converged to about 5%, except beside narrow peaks and in dips. Those at the Fermi level are averaged over about 0.1 eV, so beside a steep edge they take in its tail.", "The rest of the states lies in shells that aren't named, such as most elements' outer s, or in no orbital, as between the atoms. Most metals' empty p shells aren't projected on, so their neighbours' counts and shares take in part of that weight.", "These states are calculated without spin–orbit coupling, which would split Au 5d and Hf 5d."], "structure": {"cell": {"a": 5.008, "b": 15.646, "c": 4.992, "beta": 119.84}, "sites": [["Hf", "2a", 0, 0, 0], ["Zr", "4h", 0, 0.1656, 0.5], ["Au", "4i", 0.3334, 0, 0.6672], ["Au", "8j", 0.1694, 0.3357, 0.8359]], "relaxed_in": "r²SCAN", "starting_structure": "a calculated one from the Alexandria database"}, "values": {"filled_shells": {"Hf 5d": {"electrons_per_atom": 3.1, "centre_eV": -3.35, "lower_mark_eV": -6.9, "upper_mark_eV": -0.4}, "Zr 4d": {"electrons_per_atom": 3.1, "centre_eV": -2.85, "lower_mark_eV": -6.6, "upper_mark_eV": -0.4}, "Au 5d": {"electrons_per_atom": 9.5, "centre_eV": -5.34, "lower_mark_eV": -6.8, "upper_mark_eV": -3.8}}, "states_at_the_fermi_level_per_eV_per_atom": 0.46, "mean_states_per_eV_per_atom_in_ranges_from_the_fermi_level": {"−1.5 to 0 eV": 0.43, "−0.3 to 0 eV": 0.45, "0 to 0.3 eV": 0.54, "0 to 1.5 eV": 0.69}, "shares_at_the_fermi_level_percent": {"Zr 4d": 39, "Hf 5d": 25, "Au 5d": 11, "the rest": 25}, "states_at_the_fermi_level_per_eV_per_atom_of_its_element": {"Hf 5d": 1.03, "Zr 4d": 0.81, "Au 5d": 0.077}}, "ground_state": {"method": "r²SCAN", "program": "our DFT code", "energy_above_hull_meV_per_atom": 47, "magnetic_order": "none"}, "notes_on_the_results": {"notes": ["Within 1.5 eV of the Fermi level the density of states, per eV and atom and averaged over about 0.1 eV, is highest (1.09) at +1.40 eV. Within 1.5 eV of the Fermi level it is lowest (0.23) at the lower end of that range."]}, "run_times": {"this_property": ["Our DFT code, r²SCAN single point with density of states (9 atoms, 648 k-points, 3,840-point k-mesh for the density of states): 72 s on 16 vCPUs (AMD EPYC)."]}}